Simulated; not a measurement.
{"material": "amorphous Dy₀.₆Hf₀.₄O₁.₇ on GaN", "family": "amorphous insulators on GaN and silicon carbide", "design": {"channel": "GaN", "host": "Dy", "guest": "Hf", "share": 0.4, "nitrogen": 0}, "what": "one periodic stack of amorphous Dy₀.₆Hf₀.₄O₁.₇ and GaN(0001), with two interfaces", "formula": "Dy24Ga120Hf16H18N120O77", "method": "Quenched from the melt with the learned potential PET-MAD, and partly relaxed in r²SCAN (our DFT code) with the channel's inner planes held. The barriers use this stack's line-up, HSE06 edges for the channel, and dielectric-dependent PBE0 edges for the vibrating glass. The channel is two mirrored halves, whose backs are capped with hydrogen and face each other across a gap.", "check_against_measurements": {"summary": "Barriers for holes were compared with 18 photoemission values from three groups, mostly of simple oxides on GaN. A change of insulator within one group's values was 0.63 eV off, against 1.03 eV for predicting no change, but among the metal oxides alone it was hardly better than predicting no change. Barriers for electrons failed the same check (1.6 eV off, no better than no change), and oxynitrides, the interface's own dipole and the other properties are unchecked.", "properties": {"barrier for holes": {"bar": "missed, with an error in a change of 0.63 eV, where 0.5 was allowed and predicting no change gives 1.03", "least_change_taken_as_resolved": "0.65 eV"}}, "failed": {"barrier for electrons": "an error in a change of 1.63 eV, against a bar of 0.50 and 1.60 for predicting no change"}}, "known_limit": "Against 12 measured cases on GaN and SiC, ten of this method's conduction edges were within about 0.8 eV, as often high as low. MgO's was about 3 eV too low, and that of an oxide of Al and Ti 1.5 eV too high. So a change in the barrier for electrons between insulators was no better than predicting none. Where our DFT code holds a lanthanide's 4f shell in the core, it uses pslibrary's PAW files with an added f projector. That projector was set by agreement with VASP, so a repeat in VASP isn't wholly independent.", "caveats": ["The learned potential treated Dy as Y. DFT has Dy with its 4f shell in the core, so the edges leave out any 4f levels.", "By our own rule, a cell is partly crystallised if its cations' strongest Bragg peak is over half a perfect crystal's. Glassy ones have 0.15 to 0.4 of it, and some lie between.", "The hybrid's gaps of these glasses can miss those of real films by about 2 eV either way. Silica's is 9.9 eV against a measured 8.9 (Afanas'ev and Stesmans, 2000), and MgO's barriers on GaN are 2.3 eV for holes and 0.1 for electrons, against a measured 1.2 and 2.8 (Supardan and colleagues, 2019)."], "quench_ps": 13.8, "partly_crystallised": false, "strongest_bragg_peak_of_the_cations": 0.342, "barriers_ev": {"electrons": 1.633, "holes": 1.274}, "r2scan_gap_at_one_k_point_ev": 2.268, "largest_force_left_ev_angstrom": 0.148, "structure_from_learned_potential": {"lattice_angstrom": [[9.567, 5.524, 0.0], [-9.567, 5.524, 0.0], [0.0, 0.0, 45.347]], "sites_fractional": [["Ga", 0.0031, 0.5001, 0.6195], ["Ga", 0.1608, 0.8304, 0.6187], ["Ga", 0.9995, 0.998, 0.617], ["Ga", 0.1663, 0.3333, 0.6189], ["Ga", 0.3338, 0.6678, 0.6193], ["Ga", 0.332, 0.1675, 0.6209], ["Ga", 0.497, 0.4973, 0.6196], ["Ga", 0.6682, 0.8326, 0.6178], ["Ga", 0.5013, 0.0002, 0.6166], ["Ga", 0.6671, 0.3347, 0.6176], ["Ga", 0.8328, 0.667, 0.6179], ["Ga", 0.8315, 0.1669, 0.6156], ["N", 0.1677, 0.6668, 0.6049], ["N", 0.3321, 0.9999, 0.6055], ["N", 0.1678, 0.1672, 0.6047], ["N", 0.3331, 0.5007, 0.6053], ["N", 0.5008, 0.8328, 0.6044], ["N", 0.4988, 0.3324, 0.6052], ["N", 0.6645, 0.6635, 0.6047], ["N", 0.8317, 0.9989, 0.6036], ["N", 0.6645, 0.1678, 0.6033], ["N", 0.8357, 0.5011, 0.6049], ["N", 0.9964, 0.8307, 0.6034], ["N", 0.0004, 0.3343, 0.6041], ["Ga", 0.167, 0.6667, 0.5618], ["Ga", 0.3328, 0.0005, 0.562], ["Ga", 0.1675, 0.1672, 0.5617], ["Ga", 0.3334, 0.5002, 0.5619], ["Ga", 0.4999, 0.8327, 0.5613], ["Ga", 0.4993, 0.333, 0.5619], ["Ga", 0.6662, 0.6658, 0.5615], ["Ga", 0.8331, 0.9994, 0.5609], ["Ga", 0.6662, 0.167, 0.5606], ["Ga", 0.8342, 0.5004, 0.5616], ["Ga", 0.9996, 0.8328, 0.5609], ["Ga", 0.0007, 0.3342, 0.5613], ["N", 0.0, 0.5, 0.5473], ["N", 0.1667, 0.8333, 0.5473], ["N", 0.0, 0.0, 0.5473], ["N", 0.1667, 0.3333, 0.5473], ["N", 0.3333, 0.6667, 0.5473], ["N", 0.3333, 0.1667, 0.5473], ["N", 0.5, 0.5, 0.5473], ["N", 0.6667, 0.8333, 0.5473], ["N", 0.5, 0.0, 0.5473], ["N", 0.6667, 0.3333, 0.5473], ["N", 0.8333, 0.6667, 0.5473], ["N", 0.8333, 0.1667, 0.5473], ["Ga", 0.0, 0.5, 0.5042], ["Ga", 0.1667, 0.8333, 0.5042], ["Ga", 0.0, 0.0, 0.5042], ["Ga", 0.1667, 0.3333, 0.5042], ["Ga", 0.3333, 0.6667, 0.5042], ["Ga", 0.3333, 0.1667, 0.5042], ["Ga", 0.5, 0.5, 0.5042], ["Ga", 0.6667, 0.8333, 0.5042], ["Ga", 0.5, 0.0, 0.5042], ["Ga", 0.6667, 0.3333, 0.5042], ["Ga", 0.8333, 0.6667, 0.5042], ["Ga", 0.8333, 0.1667, 0.5042], ["N", 0.1667, 0.6667, 0.4901], ["N", 0.3333, 1.0, 0.4901], ["N", 0.1667, 0.1667, 0.4901], ["N", 0.3333, 0.5, 0.4901], ["N", 0.5, 0.8333, 0.4901], ["N", 0.5, 0.3333, 0.4901], ["N", 0.6667, 0.6667, 0.4901], ["N", 0.8333, 1.0, 0.4901], ["N", 0.6667, 0.1667, 0.4901], ["N", 0.8333, 0.5, 0.4901], ["N", 0.0, 0.8333, 0.4901], ["N", 1.0, 0.3333, 0.4901], ["Ga", 0.1667, 0.6667, 0.4469], ["Ga", 0.3333, 1.0, 0.4469], ["Ga", 0.1667, 0.1667, 0.4469], ["Ga", 0.3333, 0.5, 0.4469], ["Ga", 0.5, 0.8333, 0.4469], ["Ga", 0.5, 0.3333, 0.4469], ["Ga", 0.6667, 0.6667, 0.4469], ["Ga", 0.8333, 1.0, 0.4469], ["Ga", 0.6667, 0.1667, 0.4469], ["Ga", 0.8333, 0.5, 0.4469], ["Ga", 0.0, 0.8333, 0.4469], ["Ga", 1.0, 0.3333, 0.4469], ["N", 0.0, 0.5, 0.4328], ["N", 0.1667, 0.8333, 0.4328], ["N", 0.0, 0.0, 0.4328], ["N", 0.1667, 0.3333, 0.4328], ["N", 0.3333, 0.6667, 0.4328], ["N", 0.3333, 0.1667, 0.4328], ["N", 0.5, 0.5, 0.4328], ["N", 0.6667, 0.8333, 0.4328], ["N", 0.5, 0.0, 0.4328], ["N", 0.6667, 0.3333, 0.4328], ["N", 0.8333, 0.6667, 0.4328], ["N", 0.8333, 0.1667, 0.4328], ["Ga", 0.0, 0.5, 0.3896], ["Ga", 0.1667, 0.8333, 0.3896], ["Ga", 0.0, 0.0, 0.3896], ["Ga", 0.1667, 0.3333, 0.3896], ["Ga", 0.3333, 0.6667, 0.3896], ["Ga", 0.3333, 0.1667, 0.3896], ["Ga", 0.5, 0.5, 0.3896], ["Ga", 0.6667, 0.8333, 0.3896], ["Ga", 0.5, 0.0, 0.3896], ["Ga", 0.6667, 0.3333, 0.3896], ["Ga", 0.8333, 0.6667, 0.3896], ["Ga", 0.8333, 0.1667, 0.3896], ["N", 0.1667, 0.6667, 0.3755], ["N", 0.3333, 1.0, 0.3755], ["N", 0.1667, 0.1667, 0.3755], ["N", 0.3333, 0.5, 0.3755], ["N", 0.5, 0.8333, 0.3755], ["N", 0.5, 0.3333, 0.3755], ["N", 0.6667, 0.6667, 0.3755], ["N", 0.8333, 1.0, 0.3755], ["N", 0.6667, 0.1667, 0.3755], ["N", 0.8333, 0.5, 0.3755], ["N", 0.0, 0.8333, 0.3755], ["N", 1.0, 0.3333, 0.3755], ["H", 0.3333, 1.0, 0.353], ["H", 0.1667, 0.1667, 0.353], ["H", 0.3333, 0.5, 0.353], ["H", 0.5, 0.8333, 0.353], ["H", 0.6667, 0.6667, 0.353], ["H", 0.6667, 0.1667, 0.353], ["H", 0.8333, 0.5, 0.353], ["H", 0.0, 0.8333, 0.353], ["H", 1.0, 0.3333, 0.353], ["Ga", 0.9936, 0.4995, 0.9983], ["Ga", 0.1735, 0.8389, 0.9993], ["Ga", 0.9992, 0.9996, 0.0014], ["Ga", 0.1612, 0.3352, 0.0009], ["Ga", 0.3311, 0.6668, 0.0002], ["Ga", 0.3281, 0.1687, 0.0029], ["Ga", 0.4926, 0.4984, 0.9997], ["Ga", 0.6659, 0.8372, 0.997], ["Ga", 0.4995, 0.0055, 0.9996], ["Ga", 0.6628, 0.3348, 0.9997], ["Ga", 0.8282, 0.6647, 0.9996], ["Ga", 0.8335, 0.1669, 0.0009], ["N", 0.1628, 0.6669, 0.0131], ["N", 0.334, 0.0038, 0.0151], ["N", 0.1608, 0.1683, 0.0152], ["N", 0.3302, 0.5005, 0.0146], ["N", 0.5, 0.8369, 0.0129], ["N", 0.4975, 0.3354, 0.0146], ["N", 0.6613, 0.6682, 0.0123], ["N", 0.8306, 0.9984, 0.0142], ["N", 0.6669, 0.1693, 0.0137], ["N", 0.8298, 0.5006, 0.0141], ["N", 0.0001, 0.8312, 0.0132], ["N", 0.9961, 0.3356, 0.0144], ["Ga", 0.1659, 0.6665, 0.0566], ["Ga", 0.3335, 0.9999, 0.0577], ["Ga", 0.1657, 0.167, 0.0579], ["Ga", 0.3334, 0.5002, 0.0574], ["Ga", 0.5007, 0.834, 0.0565], ["Ga", 0.5006, 0.3342, 0.0575], ["Ga", 0.666, 0.6674, 0.0564], ["Ga", 0.8324, 0.9993, 0.0572], ["Ga", 0.6667, 0.1671, 0.057], ["Ga", 0.8335, 0.5001, 0.057], ["Ga", 0.0003, 0.8326, 0.0568], ["Ga", 0.9996, 0.334, 0.0573], ["N", 0.0, 0.5, 0.0714], ["N", 0.1667, 0.8333, 0.0714], ["N", 0.0, 0.0, 0.0714], ["N", 0.1667, 0.3333, 0.0714], ["N", 0.3333, 0.6667, 0.0714], ["N", 0.3333, 0.1667, 0.0714], ["N", 0.5, 0.5, 0.0714], ["N", 0.6667, 0.8333, 0.0714], ["N", 0.5, 0.0, 0.0714], ["N", 0.6667, 0.3333, 0.0714], ["N", 0.8333, 0.6667, 0.0714], ["N", 0.8333, 0.1667, 0.0714], ["Ga", 0.0, 0.5, 0.1145], ["Ga", 0.1667, 0.8333, 0.1145], ["Ga", 0.0, 0.0, 0.1145], ["Ga", 0.1667, 0.3333, 0.1145], ["Ga", 0.3333, 0.6667, 0.1145], ["Ga", 0.3333, 0.1667, 0.1145], ["Ga", 0.5, 0.5, 0.1145], ["Ga", 0.6667, 0.8333, 0.1145], ["Ga", 0.5, 0.0, 0.1145], ["Ga", 0.6667, 0.3333, 0.1145], ["Ga", 0.8333, 0.6667, 0.1145], ["Ga", 0.8333, 0.1667, 0.1145], ["N", 0.1667, 0.6667, 0.1287], ["N", 0.3333, 1.0, 0.1287], ["N", 0.1667, 0.1667, 0.1287], ["N", 0.3333, 0.5, 0.1287], ["N", 0.5, 0.8333, 0.1287], ["N", 0.5, 0.3333, 0.1287], ["N", 0.6667, 0.6667, 0.1287], ["N", 0.8333, 1.0, 0.1287], ["N", 0.6667, 0.1667, 0.1287], ["N", 0.8333, 0.5, 0.1287], ["N", 0.0, 0.8333, 0.1287], ["N", 1.0, 0.3333, 0.1287], ["Ga", 0.1667, 0.6667, 0.1718], ["Ga", 0.3333, 1.0, 0.1718], ["Ga", 0.1667, 0.1667, 0.1718], ["Ga", 0.3333, 0.5, 0.1718], ["Ga", 0.5, 0.8333, 0.1718], ["Ga", 0.5, 0.3333, 0.1718], ["Ga", 0.6667, 0.6667, 0.1718], ["Ga", 0.8333, 1.0, 0.1718], ["Ga", 0.6667, 0.1667, 0.1718], ["Ga", 0.8333, 0.5, 0.1718], ["Ga", 0.0, 0.8333, 0.1718], ["Ga", 1.0, 0.3333, 0.1718], ["N", 0.0, 0.5, 0.1859], ["N", 0.1667, 0.8333, 0.1859], ["N", 0.0, 0.0, 0.1859], ["N", 0.1667, 0.3333, 0.1859], ["N", 0.3333, 0.6667, 0.1859], ["N", 0.3333, 0.1667, 0.1859], ["N", 0.5, 0.5, 0.1859], ["N", 0.6667, 0.8333, 0.1859], ["N", 0.5, 0.0, 0.1859], ["N", 0.6667, 0.3333, 0.1859], ["N", 0.8333, 0.6667, 0.1859], ["N", 0.8333, 0.1667, 0.1859], ["Ga", 0.0, 0.5, 0.2291], ["Ga", 0.1667, 0.8333, 0.2291], ["Ga", 0.0, 0.0, 0.2291], ["Ga", 0.1667, 0.3333, 0.2291], ["Ga", 0.3333, 0.6667, 0.2291], ["Ga", 0.3333, 0.1667, 0.2291], ["Ga", 0.5, 0.5, 0.2291], ["Ga", 0.6667, 0.8333, 0.2291], ["Ga", 0.5, 0.0, 0.2291], ["Ga", 0.6667, 0.3333, 0.2291], ["Ga", 0.8333, 0.6667, 0.2291], ["Ga", 0.8333, 0.1667, 0.2291], ["N", 0.1667, 0.6667, 0.2432], ["N", 0.3333, 1.0, 0.2432], ["N", 0.1667, 0.1667, 0.2432], ["N", 0.3333, 0.5, 0.2432], ["N", 0.5, 0.8333, 0.2432], ["N", 0.5, 0.3333, 0.2432], ["N", 0.6667, 0.6667, 0.2432], ["N", 0.8333, 1.0, 0.2432], ["N", 0.6667, 0.1667, 0.2432], ["N", 0.8333, 0.5, 0.2432], ["N", 0.0, 0.8333, 0.2432], ["N", 1.0, 0.3333, 0.2432], ["H", 0.3333, 1.0, 0.2657], ["H", 0.1667, 0.1667, 0.2657], ["H", 0.3333, 0.5, 0.2657], ["H", 0.5, 0.8333, 0.2657], ["H", 0.6667, 0.6667, 0.2657], ["H", 0.6667, 0.1667, 0.2657], ["H", 0.8333, 0.5, 0.2657], ["H", 0.0, 0.8333, 0.2657], ["H", 1.0, 0.3333, 0.2657], ["Dy", 0.2019, 0.4996, 0.6922], ["Hf", 0.9451, 0.355, 0.7487], ["Hf", 0.2299, 0.3127, 0.8173], ["O", 0.8174, 0.1631, 0.6561], ["Dy", 0.6499, 0.4982, 0.9323], ["O", 0.0417, 0.2991, 0.7183], ["Hf", 0.0609, 0.0274, 0.8777], ["Dy", 0.9025, 0.505, 0.8679], ["Dy", 0.5282, 0.0349, 0.7464], ["O", 0.8807, 0.9717, 0.782], ["O", 0.3056, 0.1698, 0.9625], ["O", 0.358, 0.2159, 0.7415], ["O", 0.1547, 0.3329, 0.6593], ["O", 0.661, 0.4915, 0.7076], ["O", 0.4166, 0.3207, 0.8287], ["O", 0.0006, 0.685, 0.8967], ["Hf", 0.6823, 0.1803, 0.6838], ["O", 0.4163, 0.2523, 0.9115], ["O", 0.0011, 0.7538, 0.7701], ["O", 0.8429, 0.1594, 0.9597], ["O", 0.3314, 0.6677, 0.96], ["O", 0.1728, 0.9127, 0.7179], ["O", 0.4988, 0.4923, 0.6608], ["O", 0.0934, 0.3371, 0.7816], ["Hf", 0.1537, 0.7584, 0.7438], ["O", 0.5303, 0.7015, 0.7116], ["Dy", 0.4205, 0.6066, 0.7572], ["O", 0.6503, 0.9943, 0.8254], ["Hf", 0.1021, 0.5165, 0.81], ["O", 0.0327, 0.1585, 0.9082], ["O", 0.3918, 0.8511, 0.8502], ["O", 0.3392, 0.1703, 0.6617], ["O", 0.3819, 0.4248, 0.7832], ["Hf", 0.8557, 0.5082, 0.6835], ["Dy", 0.1611, 0.2263, 0.7469], ["O", 0.297, 0.4512, 0.9052], ["Dy", 0.7265, 0.273, 0.8085], ["O", 0.5951, 0.176, 0.8515], ["Hf", 0.5069, 0.8324, 0.6844], ["O", 0.202, 0.8741, 0.9583], ["O", 0.814, 0.6563, 0.9586], ["Dy", 0.3905, 0.6173, 0.8705], ["O", 0.3457, 0.6813, 0.6605], ["Dy", 0.9813, 0.1553, 0.6804], ["O", 0.0078, 0.5068, 0.6606], ["O", 0.9809, 0.3881, 0.8975], ["O", 0.9318, 0.4678, 0.7824], ["Dy", 0.7329, 0.7765, 0.8713], ["O", 0.9846, 0.9822, 0.9606], ["O", 0.5093, 0.1259, 0.7899], ["Dy", 0.2068, 0.8184, 0.8749], ["Dy", 0.3224, 0.9819, 0.6829], ["Dy", 0.61, 0.5438, 0.815], ["O", 0.5854, 0.5541, 0.8789], ["Dy", 0.4136, 0.866, 0.8041], ["O", 0.091, 0.6439, 0.8389], ["Dy", 0.4757, 0.8353, 0.9327], ["O", 0.3241, 0.4277, 0.7199], ["O", 0.3801, 0.8497, 0.713], ["O", 0.4697, 0.4724, 0.958], ["O", 0.8225, 0.3436, 0.7101], ["O", 0.1278, 0.2112, 0.8542], ["Dy", 0.0227, 0.907, 0.8031], ["O", 0.5167, 0.0005, 0.6586], ["Dy", 0.8028, 0.3017, 0.9324], ["Dy", 0.5403, 0.3232, 0.8696], ["O", 0.6586, 0.3391, 0.9591], ["O", 0.5776, 0.8247, 0.8891], ["Hf", 0.3531, 0.0566, 0.9345], ["O", 0.517, 0.1549, 0.7073], ["Hf", 0.3039, 0.3279, 0.9356], ["O", 0.1355, 0.5684, 0.732], ["O", 0.8803, 0.0068, 0.8574], ["O", 0.1976, 0.1407, 0.7914], ["Hf", 0.7025, 0.864, 0.8056], ["O", 0.9527, 0.6454, 0.715], ["O", 0.6754, 0.8648, 0.9549], ["O", 0.5722, 0.869, 0.7701], ["O", 0.89, 0.878, 0.9057], ["O", 0.977, 0.4819, 0.9577], ["O", 0.7942, 0.7648, 0.7165], ["O", 0.926, 0.3325, 0.8378], ["O", 0.5427, 0.7021, 0.8292], ["Hf", 0.8632, 0.0179, 0.9356], ["O", 0.2849, 0.6941, 0.9007], ["Hf", 0.6498, 0.6493, 0.6846], ["O", 0.4404, 0.9913, 0.9015], ["Dy", 0.1601, 0.5194, 0.9307], ["O", 0.2723, 0.6509, 0.7864], ["O", 0.7263, 0.4506, 0.8366], ["Dy", 0.7768, 0.9259, 0.7393], ["O", 0.1656, 0.348, 0.9602], ["O", 0.4902, 0.0168, 0.9586], ["O", 0.6875, 0.3383, 0.6588], ["O", 0.7637, 0.1162, 0.8964], ["O", 0.8067, 0.7659, 0.8247], ["Dy", 0.9931, 0.8572, 0.6916], ["Dy", 0.4426, 0.3231, 0.6981], ["O", 0.1422, 0.8373, 0.6583], ["Hf", 0.4264, 0.248, 0.7822], ["O", 0.1163, 0.9338, 0.847], ["Dy", 0.004, 0.8014, 0.9354], ["O", 0.9929, 0.0399, 0.7193], ["O", 0.629, 0.4082, 0.7786], ["O", 0.6555, 0.8089, 0.6589], ["O", 0.769, 0.19, 0.7624], ["O", 0.1813, 0.9798, 0.9062], ["O", 0.654, 0.6831, 0.7727], ["O", 0.3111, 0.9024, 0.7675], ["O", 0.2369, 0.4819, 0.8353], ["Dy", 0.7849, 0.6003, 0.7509], ["O", 0.8216, 0.6587, 0.6603], ["Hf", 0.5788, 0.0038, 0.8684], ["Hf", 0.9476, 0.2207, 0.8721], ["O", 0.7248, 0.4018, 0.9003], ["O", 0.9871, 0.9911, 0.6569], ["O", 0.6763, 0.0135, 0.7079]]}, "structure_after_r2scan": {"lattice_angstrom": [[9.567, 5.524, 0.0], [-9.567, 5.524, 0.0], [0.0, 0.0, 45.347]], "sites_fractional": [["Ga", 0.0063, 0.5003, 0.6197], ["Ga", 0.1637, 0.831, 0.6192], ["Ga", 0.0022, 0.9986, 0.6175], ["Ga", 0.1685, 0.333, 0.6195], ["Ga", 0.3366, 0.6681, 0.6199], ["Ga", 0.3349, 0.1683, 0.6212], ["Ga", 0.4996, 0.4974, 0.6203], ["Ga", 0.6709, 0.8326, 0.6183], ["Ga", 0.5042, 0.0005, 0.6171], ["Ga", 0.6699, 0.3351, 0.6182], ["Ga", 0.8357, 0.6675, 0.6183], ["Ga", 0.8341, 0.1672, 0.6159], ["N", 0.1707, 0.6674, 0.6051], ["N", 0.335, 0.0005, 0.6058], ["N", 0.1704, 0.1676, 0.605], ["N", 0.3355, 0.5007, 0.6057], ["N", 0.5034, 0.833, 0.6047], ["N", 0.5017, 0.3331, 0.6055], ["N", 0.6669, 0.6636, 0.605], ["N", 0.8342, 0.9992, 0.6039], ["N", 0.6672, 0.1684, 0.6036], ["N", 0.8384, 0.5015, 0.6052], ["N", 0.9993, 0.8314, 0.6037], ["N", 0.003, 0.3343, 0.6042], ["Ga", 0.1673, 0.6668, 0.562], ["Ga", 0.3331, 0.0005, 0.5622], ["Ga", 0.1677, 0.1673, 0.5619], ["Ga", 0.3337, 0.5002, 0.5622], ["Ga", 0.5001, 0.8328, 0.5615], ["Ga", 0.4997, 0.3331, 0.5621], ["Ga", 0.6665, 0.6658, 0.5617], ["Ga", 0.8333, 0.9994, 0.5611], ["Ga", 0.6664, 0.1671, 0.5609], ["Ga", 0.8345, 0.5005, 0.5618], ["Ga", 0.9998, 0.8329, 0.5612], ["Ga", 0.0012, 0.3343, 0.5614], ["N", 0.0, 0.5, 0.5473], ["N", 0.1667, 0.8333, 0.5473], ["N", 0.0, 0.0, 0.5473], ["N", 0.1667, 0.3333, 0.5473], ["N", 0.3333, 0.6667, 0.5473], ["N", 0.3333, 0.1667, 0.5473], ["N", 0.5, 0.5, 0.5473], ["N", 0.6667, 0.8333, 0.5473], ["N", 0.5, 0.0, 0.5473], ["N", 0.6667, 0.3333, 0.5473], ["N", 0.8333, 0.6667, 0.5473], ["N", 0.8333, 0.1667, 0.5473], ["Ga", 0.0, 0.5, 0.5042], ["Ga", 0.1667, 0.8333, 0.5042], ["Ga", 0.0, 0.0, 0.5042], ["Ga", 0.1667, 0.3333, 0.5042], ["Ga", 0.3333, 0.6667, 0.5042], ["Ga", 0.3333, 0.1667, 0.5042], ["Ga", 0.5, 0.5, 0.5042], ["Ga", 0.6667, 0.8333, 0.5042], ["Ga", 0.5, 0.0, 0.5042], ["Ga", 0.6667, 0.3333, 0.5042], ["Ga", 0.8333, 0.6667, 0.5042], ["Ga", 0.8333, 0.1667, 0.5042], ["N", 0.1667, 0.6667, 0.4901], ["N", 0.3333, 1.0, 0.4901], ["N", 0.1667, 0.1667, 0.4901], ["N", 0.3333, 0.5, 0.4901], ["N", 0.5, 0.8333, 0.4901], ["N", 0.5, 0.3333, 0.4901], ["N", 0.6667, 0.6667, 0.4901], ["N", 0.8333, 1.0, 0.4901], ["N", 0.6667, 0.1667, 0.4901], ["N", 0.8333, 0.5, 0.4901], ["N", 0.0, 0.8333, 0.4901], ["N", 1.0, 0.3333, 0.4901], ["Ga", 0.1667, 0.6667, 0.4469], ["Ga", 0.3333, 1.0, 0.4469], ["Ga", 0.1667, 0.1667, 0.4469], ["Ga", 0.3333, 0.5, 0.4469], ["Ga", 0.5, 0.8333, 0.4469], ["Ga", 0.5, 0.3333, 0.4469], ["Ga", 0.6667, 0.6667, 0.4469], ["Ga", 0.8333, 1.0, 0.4469], ["Ga", 0.6667, 0.1667, 0.4469], ["Ga", 0.8333, 0.5, 0.4469], ["Ga", 0.0, 0.8333, 0.4469], ["Ga", 1.0, 0.3333, 0.4469], ["N", 0.0, 0.5, 0.4328], ["N", 0.1667, 0.8333, 0.4328], ["N", 0.0, 0.0, 0.4328], ["N", 0.1667, 0.3333, 0.4328], ["N", 0.3333, 0.6667, 0.4328], ["N", 0.3333, 0.1667, 0.4328], ["N", 0.5, 0.5, 0.4328], ["N", 0.6667, 0.8333, 0.4328], ["N", 0.5, 0.0, 0.4328], ["N", 0.6667, 0.3333, 0.4328], ["N", 0.8333, 0.6667, 0.4328], ["N", 0.8333, 0.1667, 0.4328], ["Ga", 0.0, 0.5, 0.3896], ["Ga", 0.1667, 0.8333, 0.3896], ["Ga", 0.0, 0.0, 0.3896], ["Ga", 0.1667, 0.3333, 0.3896], ["Ga", 0.3333, 0.6667, 0.3896], ["Ga", 0.3333, 0.1667, 0.3896], ["Ga", 0.5, 0.5, 0.3896], ["Ga", 0.6667, 0.8333, 0.3896], ["Ga", 0.5, 0.0, 0.3896], ["Ga", 0.6667, 0.3333, 0.3896], ["Ga", 0.8333, 0.6667, 0.3896], ["Ga", 0.8333, 0.1667, 0.3896], ["N", 0.1667, 0.6667, 0.3755], ["N", 0.3333, 1.0, 0.3755], ["N", 0.1667, 0.1667, 0.3755], ["N", 0.3333, 0.5, 0.3755], ["N", 0.5, 0.8333, 0.3755], ["N", 0.5, 0.3333, 0.3755], ["N", 0.6667, 0.6667, 0.3755], ["N", 0.8333, 1.0, 0.3755], ["N", 0.6667, 0.1667, 0.3755], ["N", 0.8333, 0.5, 0.3755], ["N", 0.0, 0.8333, 0.3755], ["N", 1.0, 0.3333, 0.3755], ["H", 0.3333, 1.0, 0.353], ["H", 0.1667, 0.1667, 0.353], ["H", 0.3333, 0.5, 0.353], ["H", 0.5, 0.8333, 0.353], ["H", 0.6667, 0.6667, 0.353], ["H", 0.6667, 0.1667, 0.353], ["H", 0.8333, 0.5, 0.353], ["H", 0.0, 0.8333, 0.353], ["H", 1.0, 0.3333, 0.353], ["Ga", 0.9938, 0.4982, 0.9986], ["Ga", 0.1737, 0.838, 0.9993], ["Ga", 0.9987, 0.9982, 0.001], ["Ga", 0.1617, 0.3343, 0.0008], ["Ga", 0.3312, 0.666, 0.0004], ["Ga", 0.3278, 0.1675, 0.0026], ["Ga", 0.4923, 0.4967, 0.9995], ["Ga", 0.6661, 0.8364, 0.9972], ["Ga", 0.4994, 0.0045, 0.9998], ["Ga", 0.6631, 0.3335, 0.9997], ["Ga", 0.8279, 0.6634, 0.9995], ["Ga", 0.8341, 0.1655, 0.0008], ["N", 0.163, 0.6662, 0.0133], ["N", 0.3341, 0.0032, 0.0151], ["N", 0.1606, 0.1669, 0.0151], ["N", 0.3306, 0.4996, 0.0147], ["N", 0.5004, 0.8363, 0.0131], ["N", 0.4974, 0.3341, 0.0145], ["N", 0.661, 0.6669, 0.0123], ["N", 0.831, 0.9973, 0.0143], ["N", 0.6674, 0.1682, 0.0137], ["N", 0.8298, 0.4997, 0.0142], ["N", 0.0001, 0.8303, 0.0131], ["N", 0.9967, 0.3344, 0.0145], ["Ga", 0.1657, 0.6663, 0.0566], ["Ga", 0.3336, 1.0, 0.0576], ["Ga", 0.1655, 0.1669, 0.0577], ["Ga", 0.3333, 0.5, 0.0573], ["Ga", 0.5007, 0.834, 0.0565], ["Ga", 0.5004, 0.334, 0.0573], ["Ga", 0.6658, 0.6671, 0.0563], ["Ga", 0.8325, 0.9993, 0.0571], ["Ga", 0.6667, 0.167, 0.0569], ["Ga", 0.8333, 0.5, 0.0569], ["Ga", 0.0002, 0.8324, 0.0567], ["Ga", 0.9997, 0.3339, 0.0572], ["N", 0.0, 0.5, 0.0714], ["N", 0.1667, 0.8333, 0.0714], ["N", 0.0, 0.0, 0.0714], ["N", 0.1667, 0.3333, 0.0714], ["N", 0.3333, 0.6667, 0.0714], ["N", 0.3333, 0.1667, 0.0714], ["N", 0.5, 0.5, 0.0714], ["N", 0.6667, 0.8333, 0.0714], ["N", 0.5, 0.0, 0.0714], ["N", 0.6667, 0.3333, 0.0714], ["N", 0.8333, 0.6667, 0.0714], ["N", 0.8333, 0.1667, 0.0714], ["Ga", 0.0, 0.5, 0.1145], ["Ga", 0.1667, 0.8333, 0.1145], ["Ga", 0.0, 0.0, 0.1145], ["Ga", 0.1667, 0.3333, 0.1145], ["Ga", 0.3333, 0.6667, 0.1145], ["Ga", 0.3333, 0.1667, 0.1145], ["Ga", 0.5, 0.5, 0.1145], ["Ga", 0.6667, 0.8333, 0.1145], ["Ga", 0.5, 0.0, 0.1145], ["Ga", 0.6667, 0.3333, 0.1145], ["Ga", 0.8333, 0.6667, 0.1145], ["Ga", 0.8333, 0.1667, 0.1145], ["N", 0.1667, 0.6667, 0.1287], ["N", 0.3333, 1.0, 0.1287], ["N", 0.1667, 0.1667, 0.1287], ["N", 0.3333, 0.5, 0.1287], ["N", 0.5, 0.8333, 0.1287], ["N", 0.5, 0.3333, 0.1287], ["N", 0.6667, 0.6667, 0.1287], ["N", 0.8333, 1.0, 0.1287], ["N", 0.6667, 0.1667, 0.1287], ["N", 0.8333, 0.5, 0.1287], ["N", 0.0, 0.8333, 0.1287], ["N", 1.0, 0.3333, 0.1287], ["Ga", 0.1667, 0.6667, 0.1718], ["Ga", 0.3333, 1.0, 0.1718], ["Ga", 0.1667, 0.1667, 0.1718], ["Ga", 0.3333, 0.5, 0.1718], ["Ga", 0.5, 0.8333, 0.1718], ["Ga", 0.5, 0.3333, 0.1718], ["Ga", 0.6667, 0.6667, 0.1718], ["Ga", 0.8333, 1.0, 0.1718], ["Ga", 0.6667, 0.1667, 0.1718], ["Ga", 0.8333, 0.5, 0.1718], ["Ga", 0.0, 0.8333, 0.1718], ["Ga", 1.0, 0.3333, 0.1718], ["N", 0.0, 0.5, 0.1859], ["N", 0.1667, 0.8333, 0.1859], ["N", 0.0, 0.0, 0.1859], ["N", 0.1667, 0.3333, 0.1859], ["N", 0.3333, 0.6667, 0.1859], ["N", 0.3333, 0.1667, 0.1859], ["N", 0.5, 0.5, 0.1859], ["N", 0.6667, 0.8333, 0.1859], ["N", 0.5, 0.0, 0.1859], ["N", 0.6667, 0.3333, 0.1859], ["N", 0.8333, 0.6667, 0.1859], ["N", 0.8333, 0.1667, 0.1859], ["Ga", 0.0, 0.5, 0.2291], ["Ga", 0.1667, 0.8333, 0.2291], ["Ga", 0.0, 0.0, 0.2291], ["Ga", 0.1667, 0.3333, 0.2291], ["Ga", 0.3333, 0.6667, 0.2291], ["Ga", 0.3333, 0.1667, 0.2291], ["Ga", 0.5, 0.5, 0.2291], ["Ga", 0.6667, 0.8333, 0.2291], ["Ga", 0.5, 0.0, 0.2291], ["Ga", 0.6667, 0.3333, 0.2291], ["Ga", 0.8333, 0.6667, 0.2291], ["Ga", 0.8333, 0.1667, 0.2291], ["N", 0.1667, 0.6667, 0.2432], ["N", 0.3333, 1.0, 0.2432], ["N", 0.1667, 0.1667, 0.2432], ["N", 0.3333, 0.5, 0.2432], ["N", 0.5, 0.8333, 0.2432], ["N", 0.5, 0.3333, 0.2432], ["N", 0.6667, 0.6667, 0.2432], ["N", 0.8333, 1.0, 0.2432], ["N", 0.6667, 0.1667, 0.2432], ["N", 0.8333, 0.5, 0.2432], ["N", 0.0, 0.8333, 0.2432], ["N", 1.0, 0.3333, 0.2432], ["H", 0.3333, 1.0, 0.2657], ["H", 0.1667, 0.1667, 0.2657], ["H", 0.3333, 0.5, 0.2657], ["H", 0.5, 0.8333, 0.2657], ["H", 0.6667, 0.6667, 0.2657], ["H", 0.6667, 0.1667, 0.2657], ["H", 0.8333, 0.5, 0.2657], ["H", 0.0, 0.8333, 0.2657], ["H", 1.0, 0.3333, 0.2657], ["Dy", 0.2094, 0.4989, 0.6928], ["Hf", 0.951, 0.3524, 0.7496], ["Hf", 0.2358, 0.311, 0.8174], ["O", 0.8206, 0.1641, 0.6563], ["Dy", 0.649, 0.4946, 0.9319], ["O", 0.0499, 0.3004, 0.7188], ["Hf", 0.0634, 0.0236, 0.8774], ["Dy", 0.9075, 0.5017, 0.8682], ["Dy", 0.5356, 0.0362, 0.747], ["O", 0.8859, 0.9696, 0.7823], ["O", 0.3042, 0.1655, 0.9624], ["O", 0.365, 0.2164, 0.7419], ["O", 0.1568, 0.3303, 0.6599], ["O", 0.6688, 0.4925, 0.7081], ["O", 0.423, 0.32, 0.829], ["O", 0.0077, 0.6804, 0.8976], ["Hf", 0.6878, 0.1816, 0.6844], ["O", 0.4212, 0.2519, 0.9121], ["O", 0.0091, 0.7527, 0.7699], ["O", 0.8442, 0.1556, 0.9598], ["O", 0.3318, 0.6661, 0.9604], ["O", 0.1807, 0.9181, 0.7181], ["O", 0.5046, 0.4932, 0.6614], ["O", 0.1002, 0.335, 0.7818], ["Hf", 0.1627, 0.7612, 0.7432], ["O", 0.541, 0.7061, 0.7123], ["Dy", 0.4236, 0.6045, 0.7574], ["O", 0.6541, 0.9925, 0.8261], ["Hf", 0.11, 0.5164, 0.8105], ["O", 0.0374, 0.1554, 0.9083], ["O", 0.3979, 0.8467, 0.851], ["O", 0.3459, 0.1721, 0.662], ["O", 0.3911, 0.4259, 0.7838], ["Hf", 0.8631, 0.5093, 0.6837], ["Dy", 0.1664, 0.2232, 0.7469], ["O", 0.2973, 0.4496, 0.9054], ["Dy", 0.7321, 0.2761, 0.809], ["O", 0.6056, 0.1776, 0.8524], ["Hf", 0.5131, 0.8339, 0.6849], ["O", 0.2021, 0.8711, 0.9586], ["O", 0.8138, 0.6528, 0.9587], ["Dy", 0.3943, 0.6172, 0.8711], ["O", 0.352, 0.6815, 0.6611], ["Dy", 0.9821, 0.1544, 0.6811], ["O", 0.0136, 0.5065, 0.6607], ["O", 0.9832, 0.3843, 0.8979], ["O", 0.9389, 0.4666, 0.7829], ["Dy", 0.7341, 0.7702, 0.8714], ["O", 0.9818, 0.9787, 0.9604], ["O", 0.5146, 0.1242, 0.7907], ["Dy", 0.2117, 0.8169, 0.8752], ["Dy", 0.3291, 0.984, 0.6831], ["Dy", 0.6156, 0.5429, 0.8144], ["O", 0.588, 0.5501, 0.8819], ["Dy", 0.422, 0.8667, 0.8046], ["O", 0.0981, 0.642, 0.8397], ["Dy", 0.4765, 0.8339, 0.9329], ["O", 0.332, 0.428, 0.7206], ["O", 0.3862, 0.8515, 0.7135], ["O", 0.4683, 0.4668, 0.9581], ["O", 0.8304, 0.3448, 0.7103], ["O", 0.1306, 0.2077, 0.8541], ["Dy", 0.028, 0.9045, 0.803], ["O", 0.5222, 0.001, 0.659], ["Dy", 0.8061, 0.3005, 0.9326], ["Dy", 0.5455, 0.3225, 0.87], ["O", 0.6599, 0.3365, 0.9593], ["O", 0.5835, 0.8236, 0.89], ["Hf", 0.3546, 0.0551, 0.9343], ["O", 0.5229, 0.1561, 0.7079], ["Hf", 0.3019, 0.3237, 0.9352], ["O", 0.1497, 0.572, 0.7327], ["O", 0.8826, 0.0031, 0.8573], ["O", 0.2037, 0.1392, 0.7916], ["Hf", 0.71, 0.8654, 0.8066], ["O", 0.9633, 0.647, 0.7148], ["O", 0.6749, 0.8631, 0.9554], ["O", 0.5795, 0.8696, 0.7711], ["O", 0.8923, 0.8748, 0.9055], ["O", 0.9778, 0.4792, 0.9582], ["O", 0.8021, 0.7619, 0.717], ["O", 0.9324, 0.3333, 0.8382], ["O", 0.5547, 0.7024, 0.8311], ["Hf", 0.8616, 0.0144, 0.9348], ["O", 0.2895, 0.694, 0.9015], ["Hf", 0.6567, 0.6501, 0.6849], ["O", 0.4443, 0.9898, 0.9017], ["Dy", 0.1614, 0.5184, 0.9308], ["O", 0.284, 0.6498, 0.788], ["O", 0.731, 0.452, 0.8373], ["Dy", 0.7768, 0.9174, 0.7398], ["O", 0.167, 0.3463, 0.9603], ["O", 0.4898, 0.0147, 0.959], ["O", 0.6917, 0.3385, 0.6593], ["O", 0.7695, 0.1123, 0.8974], ["O", 0.8134, 0.7636, 0.8246], ["Dy", 0.9996, 0.8587, 0.6918], ["Dy", 0.4511, 0.3241, 0.6986], ["O", 0.1479, 0.837, 0.6588], ["Hf", 0.4325, 0.2473, 0.7825], ["O", 0.1211, 0.9311, 0.8471], ["Dy", 0.0045, 0.7986, 0.9353], ["O", 0.9946, 0.0378, 0.7199], ["O", 0.6373, 0.406, 0.7791], ["O", 0.6618, 0.8101, 0.6594], ["O", 0.7733, 0.1903, 0.7629], ["O", 0.1829, 0.976, 0.9062], ["O", 0.66, 0.6807, 0.7722], ["O", 0.3169, 0.9011, 0.768], ["O", 0.2419, 0.4783, 0.8362], ["Dy", 0.7937, 0.599, 0.751], ["O", 0.8279, 0.6598, 0.6605], ["Hf", 0.5839, 0.0021, 0.8689], ["Hf", 0.9528, 0.2188, 0.8722], ["O", 0.729, 0.3996, 0.9005], ["O", 0.9918, 0.9925, 0.6574], ["O", 0.6823, 0.0148, 0.7086]]}, "definitions": "The barrier for holes is the channel's valence edge less the insulator's, and that for electrons is the insulator's conduction edge less the channel's. By our own rule, the glass's valence edge passes over one filled level for every 20 anions, which in oxides usually puts it 0.2 to 0.7 eV under the highest, and with nitrogen can put it further. Its conduction edge passes over up to as many empty levels that are spread over fewer than ten atoms.", "run_times": ["r²SCAN and HSE06 on the channel's crystal in our DFT code (4 atoms): 11 s on 16 vCPUs (Intel Xeon).", "melt, quench and vibrations of the glass with PET-MAD, 6 runs (100 atoms): 856 to 1,541 s each on 4 vCPUs (AMD EPYC, Intel Xeon).", "r²SCAN relaxation of the glass in our DFT code, 6 runs (100 atoms): 119 to 404 s each on 16 vCPUs (AMD EPYC, Intel Xeon).", "levels of the glass in our DFT code, once with HSE06 and twice with dielectric-dependent PBE0, 6 runs (100 atoms): 365 to 754 s each on 16 vCPUs (AMD EPYC).", "melt and quench of the insulator on the channel with PET-MAD, 10 runs (285 atoms): 618 to 1,987 s each on 16 vCPUs (AMD EPYC, Intel Xeon).", "r²SCAN relaxation of the stack in our DFT code, 10 runs (375 atoms): 428 to 2,221 s each on 16 vCPUs (Intel Xeon)."]}